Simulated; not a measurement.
{"pair": "Cs–Lu", "atomic_numbers": [55, 71], "series": ["Short-range repulsion between Cs and another atom", "Short-range repulsion between Lu and another atom"], "about": "The energy of two neutral atoms as they're pushed together, over that of the separate atoms in the same method. It sets how an ion scatters and slows in plasma etching, sputtering and implantation. Each value is that of the lowest electronic state found with the nuclei at rest. A real collision can be too fast to stay in that state, and can eject electrons, and in a solid the neighbours change the last few eV.", "method": "All-electron calculations in PySCF, spin-unrestricted, with scalar relativity (spin-free X2C), Gaussian nuclei, density fitting and no spin–orbit coupling. The basis is Dyall's uncontracted all-electron triple-zeta one, to which we added even-tempered diffuse functions, and d and f functions in its gaps. It has no counterpoise correction. Of the functionals, r²SCAN is the main one, and only ωB97M-V has a term for dispersion.", "search": "At each distance r²SCAN searched the spins and the numbers of filled σ, π, δ and φ orbitals, in the like double-zeta basis, with real orbitals and the symmetry C2v. It moved one electron at a time, tried the neighbouring distances' configurations and orbitals, and tried opposite spins on the two atoms. The other methods ranked up to twelve of its configurations within 2 eV of its lowest, in that basis. Its own lowest few and each of theirs were then run in the triple-zeta basis, where each method gives its lowest. They all start from r²SCAN's orbitals, so they can miss a state that it puts higher or lacks, as where Hartree–Fock would part the two spins further, or slide into another of the same symmetry. No solution's stability was tested, so one may be a saddle point, and too high. For each free atom, up to eight within 2 eV were run in every method. A d-block atom was also run from every high-spin filling of its s and d orbitals, and of their hybrids. Under about 100 eV, Hartree–Fock then made a like search of its own for the pair, and gives the lower of its two results. MP2 and CCSD(T) weren't run on that search's states.", "correlated_methods": "CCSD(T) is unrestricted MP2 in the triple-zeta basis, plus the difference between CCSD(T) and MP2 in the double-zeta one, without its highest empty orbitals. For the pair it's the lowest over the configurations that are lowest in r²SCAN, ωB97M-V or MP2. A run with an amplitude over 0.6 has broken down, and isn't counted, for the pair or for an atom. CCSD(T) also needs the same Hartree–Fock determinant in both bases. So under 100 eV it isn't given where a jump in the difference between their MP2 correlation energies suggests otherwise, as at about 0.2% of points. MP2 and CCSD(T) correlate the outer 32 of the 126 electrons, and are given only at distances where a gap still lies between those and the rest. In MP2 tests of four heavy pairs that freeze shallow shells, that raised the repulsion by up to 4% at 20 to 110 eV, and by up to 16% at a few eV.", "formulas": "ZBL, Kr–C and Molière aren't calculations of this pair. They're the general screened Coulomb formulas that simulators of sputtering and implantation use, with the last two on Firsov's screening length, as in SDTrimSP's manual (Mutzke et al., report IPP 2019-02).", "numerical_checks": "A sample of 89 pairs was searched again, about twice as widely. Atoms with open d shells are the hardest to search, and there is one such atom in 39 of those pairs, and two in 14. Of the sample's 1845 distances, the second search was over 0.05 eV lower at 5 (at worst by 0.08 eV, for Mg–La at 2.2 Å, or 4% of its energy of 2.11 eV), and the first at 4 (at worst by 0.12 eV, for Br–Zr at 2 Å, or 7.1% of its energy of -1.67 eV). At 24 test geometries of 12 pairs, a much finer grid, exact integrals on the same density, and dropping fewer nearly dependent functions each moved r²SCAN's repulsion by at most 0.004 eV, and at most 0.7%.", "lab_check": "This sort of pair hasn't been checked against measurements, which we have only for pairs of noble gases. Pairs of noble gases missed our check against 26 curves of 14 pairs, which were fitted to the scattering of fast beams between 1954 and 1974, and mostly come from one review (Leonas, Sov. Phys. Usp. 15, 266 (1973)). At the middles of those curves, from 0.4 to 78 eV, r²SCAN's closest approach is off by a mean 5.4% (the mark was 5%, the signed mean is +3.7% and the worst 13%), CCSD(T)'s by 5.4% and the ZBL formula's by 9.7%. In its changes between pairs, of a mean 0.61 Å, r²SCAN is off by 21% (the mark was a third), with the right sign in 219 of the 222 over 0.1 Å.", "doubts": ["Some of these results are doubtful; see the notes after them."], "free_atoms_in_r²SCAN": {"Cs": {"spin": 1, "highest_filled_level_eV": -2.32}, "Lu": {"spin": 1, "highest_filled_level_eV": -2.62}}, "energies_eV": [{"distance_Å": 0.4, "r²SCAN": 8376.2, "LDA": 8357.1, "PBE0": 8371.4, "ωB97M-V": 8376.8, "Hartree–Fock": 8381.2, "MP2": 8385.1, "CCSD(T)": 8384.1, "ZBL": 9367.7, "Kr–C": 8166.4, "Molière": 9900.0}, {"distance_Å": 0.45, "r²SCAN": 5761.3, "LDA": 5746.5, "PBE0": 5758.6, "ωB97M-V": 5763.3, "Hartree–Fock": 5767.6, "ZBL": 6596.6, "Kr–C": 5677.9, "Molière": 7150.9}, {"distance_Å": 0.5, "r²SCAN": 4096.6, "LDA": 4085.0, "PBE0": 4095.2, "ωB97M-V": 4099.2, "Hartree–Fock": 4103.0, "ZBL": 4752.2, "Kr–C": 4037.7, "Molière": 5242.9}, {"distance_Å": 0.6, "r²SCAN": 2227.1, "LDA": 2218.6, "PBE0": 2227.1, "ωB97M-V": 2230.5, "Hartree–Fock": 2236.7, "ZBL": 2599.8, "Kr–C": 2153.4, "Molière": 2909.8}, {"distance_Å": 0.7, "r²SCAN": 1266.9, "LDA": 1259.6, "PBE0": 1267.6, "ωB97M-V": 1270.1, "Hartree–Fock": 1278.6, "MP2": 1273.8, "CCSD(T)": 1276.2, "ZBL": 1499.6, "Kr–C": 1211.0, "Molière": 1664.0}, {"distance_Å": 0.8, "r²SCAN": 749.5, "LDA": 743.4, "PBE0": 750.7, "ωB97M-V": 752.6, "Hartree–Fock": 761.7, "MP2": 753.0, "CCSD(T)": 756.7, "ZBL": 899.9, "Kr–C": 707.1, "Molière": 972.0}, {"distance_Å": 0.9, "r²SCAN": 466.3, "LDA": 461.0, "PBE0": 467.6, "ωB97M-V": 469.1, "Hartree–Fock": 478.2, "MP2": 468.2, "CCSD(T)": 471.9, "ZBL": 557.4, "Kr–C": 424.1, "Molière": 576.8}, {"distance_Å": 1.0, "r²SCAN": 301.6, "LDA": 296.9, "PBE0": 302.9, "ωB97M-V": 304.2, "Hartree–Fock": 313.1, "MP2": 303.0, "CCSD(T)": 306.3, "ZBL": 354.7, "Kr–C": 259.4, "Molière": 346.6}, {"distance_Å": 1.1, "r²SCAN": 199.5, "LDA": 195.4, "PBE0": 200.7, "ωB97M-V": 201.9, "Hartree–Fock": 210.2, "MP2": 200.3, "CCSD(T)": 203.4, "ZBL": 231.1, "Kr–C": 161.0, "Molière": 210.4}, {"distance_Å": 1.2, "r²SCAN": 134.8, "LDA": 131.2, "PBE0": 135.8, "ωB97M-V": 136.8, "Hartree–Fock": 144.3, "MP2": 135.0, "CCSD(T)": 137.9, "ZBL": 153.8, "Kr–C": 101.0, "Molière": 128.8}, {"distance_Å": 1.3, "r²SCAN": 92.78, "LDA": 90.15, "PBE0": 93.9, "ωB97M-V": 94.94, "Hartree–Fock": 100.6, "MP2": 93.28, "CCSD(T)": 95.71, "ZBL": 104.3, "Kr–C": 63.95, "Molière": 79.37}, {"distance_Å": 1.4, "r²SCAN": 64.18, "LDA": 61.88, "PBE0": 65.21, "ωB97M-V": 66.0, "Hartree–Fock": 70.92, "MP2": 64.52, "CCSD(T)": 66.73, "ZBL": 72.0, "Kr–C": 40.77, "Molière": 49.21}, {"distance_Å": 1.5, "r²SCAN": 44.73, "LDA": 42.82, "PBE0": 45.67, "ωB97M-V": 46.32, "Hartree–Fock": 50.98, "MP2": 44.86, "CCSD(T)": 46.78, "ZBL": 50.48, "Kr–C": 26.14, "Molière": 30.67}, {"distance_Å": 1.6, "r²SCAN": 31.62, "LDA": 29.99, "PBE0": 32.45, "ωB97M-V": 33.01, "Hartree–Fock": 37.25, "MP2": 31.76, "CCSD(T)": 33.36, "ZBL": 35.9, "Kr–C": 16.85, "Molière": 19.2}, {"distance_Å": 1.8, "r²SCAN": 16.11, "LDA": 14.81, "PBE0": 16.62, "ωB97M-V": 17.11, "Hartree–Fock": 20.35, "MP2": 16.26, "CCSD(T)": 17.36, "ZBL": 18.81, "Kr–C": 7.079, "Molière": 7.608}, {"distance_Å": 2.0, "r²SCAN": 8.204, "LDA": 7.147, "PBE0": 8.486, "ωB97M-V": 8.883, "Hartree–Fock": 11.37, "MP2": 8.328, "CCSD(T)": 9.062, "ZBL": 10.25, "Kr–C": 3.013, "Molière": 3.053}, {"distance_Å": 2.2, "r²SCAN": 4.097, "LDA": 3.333, "PBE0": 4.312, "ωB97M-V": 4.583, "Hartree–Fock": 6.436, "MP2": 4.606, "CCSD(T)": 4.734, "ZBL": 5.741, "Kr–C": 1.295, "Molière": 1.237}, {"distance_Å": 2.4, "r²SCAN": 1.935, "LDA": 1.412, "PBE0": 2.126, "ωB97M-V": 2.319, "Hartree–Fock": 3.614, "MP2": 2.62, "CCSD(T)": 2.468, "ZBL": 3.286, "Kr–C": 0.562, "Molière": 0.506}, {"distance_Å": 2.6, "r²SCAN": 0.778, "LDA": 0.43, "PBE0": 0.96, "ωB97M-V": 1.136, "Hartree–Fock": 2.019, "MP2": 1.527, "CCSD(T)": 1.256, "ZBL": 1.911, "Kr–C": 0.245, "Molière": 0.208}, {"distance_Å": 2.8, "r²SCAN": 0.151, "LDA": -0.08, "PBE0": 0.322, "ωB97M-V": 0.513, "Hartree–Fock": 1.082, "MP2": 0.922, "CCSD(T)": 0.589, "ZBL": 1.124, "Kr–C": 0.108, "Molière": 0.086}, {"distance_Å": 3.0, "r²SCAN": -0.185, "LDA": -0.337, "PBE0": -0.027, "ωB97M-V": 0.188, "Hartree–Fock": 0.506, "MP2": 0.582, "CCSD(T)": 0.213, "ZBL": 0.667, "Kr–C": 0.048, "Molière": 0.036}, {"distance_Å": 3.25, "r²SCAN": -0.369, "LDA": -0.452, "PBE0": -0.224, "ωB97M-V": 0.017, "Hartree–Fock": 0.083, "MP2": 0.384, "CCSD(T)": -0.017, "ZBL": 0.351, "Kr–C": 0.017, "Molière": 0.012}], "closest_approach": {"about": "The turning point of a head-on collision with that energy in the centre-of-mass frame, by interpolating each method's energies.", "values": [{"energy_eV": 1, "distance_Å": {"r²SCAN": 2.551, "LDA": 2.469, "PBE0": 2.591, "ωB97M-V": 2.634, "Hartree–Fock": 2.823, "MP2": 2.766, "CCSD(T)": 2.664, "ZBL": 2.845, "Kr–C": 2.262, "Molière": 2.247}, "formulas'_errors_in_%_of_r²SCAN's_distance": {"ZBL": 11.5, "Kr–C": -11.3, "Molière": -11.9}, "of_the_methods_but_Hartree–Fock": {"spread_in_%_of_r²SCAN's_distance": 11.7, "against_ZBL": "all stop the atoms closer together"}}, {"energy_eV": 3, "distance_Å": {"r²SCAN": 2.286, "LDA": 2.226, "PBE0": 2.304, "ωB97M-V": 2.325, "Hartree–Fock": 2.465, "MP2": 2.351, "CCSD(T)": 2.341, "ZBL": 2.433, "Kr–C": 2.001, "Molière": 2.004}, "formulas'_errors_in_%_of_r²SCAN's_distance": {"ZBL": 6.4, "Kr–C": -12.5, "Molière": -12.3}, "of_the_methods_but_Hartree–Fock": {"spread_in_%_of_r²SCAN's_distance": 5.5, "against_ZBL": "all stop the atoms closer together"}}, {"energy_eV": 10, "distance_Å": {"r²SCAN": 1.942, "LDA": 1.909, "PBE0": 1.951, "ωB97M-V": 1.964, "Hartree–Fock": 2.045, "MP2": 1.944, "CCSD(T)": 1.97, "ZBL": 2.008, "Kr–C": 1.72, "Molière": 1.741}, "formulas'_errors_in_%_of_r²SCAN's_distance": {"ZBL": 3.4, "Kr–C": -11.4, "Molière": -10.3}, "of_the_methods_but_Hartree–Fock": {"spread_in_%_of_r²SCAN's_distance": 3.1, "against_ZBL": "all stop the atoms closer together"}}, {"energy_eV": 30, "distance_Å": {"r²SCAN": 1.615, "LDA": 1.6, "PBE0": 1.623, "ωB97M-V": 1.629, "Hartree–Fock": 1.67, "MP2": 1.617, "CCSD(T)": 1.632, "ZBL": 1.654, "Kr–C": 1.469, "Molière": 1.505}, "formulas'_errors_in_%_of_r²SCAN's_distance": {"ZBL": 2.4, "Kr–C": -9.1, "Molière": -6.8}, "of_the_methods_but_Hartree–Fock": {"spread_in_%_of_r²SCAN's_distance": 2.0, "against_ZBL": "all stop the atoms closer together"}}, {"energy_eV": 100, "distance_Å": {"r²SCAN": 1.28, "LDA": 1.272, "PBE0": 1.283, "ωB97M-V": 1.286, "Hartree–Fock": 1.302, "MP2": 1.281, "CCSD(T)": 1.288, "ZBL": 1.311, "Kr–C": 1.202, "Molière": 1.252}, "formulas'_errors_in_%_of_r²SCAN's_distance": {"ZBL": 2.5, "Kr–C": -6.1, "Molière": -2.2}, "of_the_methods_but_Hartree–Fock": {"spread_in_%_of_r²SCAN's_distance": 1.2, "against_ZBL": "all stop the atoms closer together"}}, {"energy_eV": 300, "distance_Å": {"r²SCAN": 1.001, "LDA": 0.998, "PBE0": 1.002, "ωB97M-V": 1.003, "Hartree–Fock": 1.01, "MP2": 1.002, "CCSD(T)": 1.005, "ZBL": 1.038, "Kr–C": 0.97, "Molière": 1.029}, "formulas'_errors_in_%_of_r²SCAN's_distance": {"ZBL": 3.7, "Kr–C": -3.1, "Molière": 2.7}, "of_the_methods_but_Hartree–Fock": {"spread_in_%_of_r²SCAN's_distance": 0.7, "against_ZBL": "all stop the atoms closer together"}}, {"energy_eV": 1000, "distance_Å": {"r²SCAN": 0.744, "LDA": 0.743, "PBE0": 0.744, "ωB97M-V": 0.745, "Hartree–Fock": 0.746, "MP2": 0.745, "CCSD(T)": 0.746, "ZBL": 0.779, "Kr–C": 0.735, "Molière": 0.795}, "formulas'_errors_in_%_of_r²SCAN's_distance": {"ZBL": 4.7, "Kr–C": -1.2, "Molière": 6.8}, "of_the_methods_but_Hartree–Fock": {"spread_in_%_of_r²SCAN's_distance": 0.4, "against_ZBL": "all stop the atoms closer together"}}, {"energy_eV": 3000, "distance_Å": {"r²SCAN": 0.55, "LDA": 0.549, "PBE0": 0.55, "ωB97M-V": 0.55, "Hartree–Fock": 0.55, "ZBL": 0.575, "Kr–C": 0.546, "Molière": 0.595}, "formulas'_errors_in_%_of_r²SCAN's_distance": {"ZBL": 4.7, "Kr–C": -0.7, "Molière": 8.2}, "of_the_methods_but_Hartree–Fock": {"spread_in_%_of_r²SCAN's_distance": 0.1, "against_ZBL": "all stop the atoms closer together"}}]}, "momentum_transfer_cross_section": {"about": "The classical scattering integral of 1 − cos θ over the impact area, at that energy in the centre-of-mass frame, by our own quadrature. A calculated curve counts only where it's positive, so the pair's attraction is left out. The nuclear stopping is the energy that the moving atom loses to one at rest, integrated over the impact area, and so is that area times half its loss in a head-on collision. It's for the elements' mean masses, and leaves out electronic stopping.", "values": [{"energy_eV": 100, "area_Å²": {"r²SCAN": 5.94, "LDA": 5.87, "PBE0": 5.98, "ωB97M-V": 6.0, "Hartree–Fock": 6.19, "MP2": 5.93, "CCSD(T)": 6.02, "ZBL": 6.19, "Kr–C": 5.11, "Molière": 5.48}, "formulas'_errors_in_%_of_r²SCAN's_area": {"ZBL": 4.2, "Kr–C": -13.9, "Molière": -7.7}, "nuclear_stopping": {"Cs on Lu": {"energy_in_the_laboratory_eV": 176, "eV_Å²": {"r²SCAN": 513.0, "ZBL": 534.0}}, "Lu on Cs": {"energy_in_the_laboratory_eV": 232, "eV_Å²": {"r²SCAN": 675.0, "ZBL": 704.0}}}}, {"energy_eV": 300, "area_Å²": {"r²SCAN": 3.72, "LDA": 3.69, "PBE0": 3.73, "ωB97M-V": 3.74, "Hartree–Fock": 3.8, "MP2": 3.72, "CCSD(T)": 3.75, "ZBL": 3.95, "Kr–C": 3.41, "Molière": 3.78}, "formulas'_errors_in_%_of_r²SCAN's_area": {"ZBL": 6.1, "Kr–C": -8.2, "Molière": 1.8}, "nuclear_stopping": {"Cs on Lu": {"energy_in_the_laboratory_eV": 528, "eV_Å²": {"r²SCAN": 963.0, "ZBL": 1020.0}}, "Lu on Cs": {"energy_in_the_laboratory_eV": 695, "eV_Å²": {"r²SCAN": 1270.0, "ZBL": 1350.0}}}}, {"energy_eV": 1000, "area_Å²": {"r²SCAN": 2.09, "LDA": 2.08, "PBE0": 2.09, "ωB97M-V": 2.09, "Hartree–Fock": 2.11, "MP2": 2.09, "CCSD(T)": 2.1, "ZBL": 2.28, "Kr–C": 2.02, "Molière": 2.34}, "formulas'_errors_in_%_of_r²SCAN's_area": {"ZBL": 9.2, "Kr–C": -3.1, "Molière": 11.9}, "nuclear_stopping": {"Cs on Lu": {"energy_in_the_laboratory_eV": 1760, "eV_Å²": {"r²SCAN": 1800.0, "ZBL": 1970.0}}, "Lu on Cs": {"energy_in_the_laboratory_eV": 2316, "eV_Å²": {"r²SCAN": 2380.0, "ZBL": 2590.0}}}}, {"energy_eV": 3000, "area_Å²": {"r²SCAN": 1.18, "LDA": 1.17, "PBE0": 1.18, "ωB97M-V": 1.18, "Hartree–Fock": 1.18, "ZBL": 1.29, "Kr–C": 1.16, "Molière": 1.37}, "formulas'_errors_in_%_of_r²SCAN's_area": {"ZBL": 9.5, "Kr–C": -1.6, "Molière": 16.5}, "nuclear_stopping": {"Cs on Lu": {"energy_in_the_laboratory_eV": 5279, "eV_Å²": {"r²SCAN": 3050.0, "ZBL": 3340.0}}, "Lu on Cs": {"energy_in_the_laboratory_eV": 6949, "eV_Å²": {"r²SCAN": 4010.0, "ZBL": 4390.0}}}}]}, "electronic_states": {"about": "In r²SCAN. The screening is the energy as a share of the bare nuclei's repulsion. The spin is the excess of electrons with one spin over those with the other, or 2S. Where S² is well over S(S + 1), the determinant mixes several spin states, and its spin needn't be the true ground state's. Other methods' spins are given where their lowest configuration's differs. A dipole is positive if the second atom's end is. The next configuration's energy is over the lowest's, and is given only where one that was run lies within 1 eV. It has to differ in its numbers of σ, π, δ or φ electrons, or of doubly filled orbitals.", "values": [{"distance_Å": 0.4, "screening": 0.0596, "electrons": "43 σ, 52 π, 24 δ, 7 φ", "spin": 2, "S²": 2.01, "highest_filled_level_eV": -4.74, "dipole_D": 0.66, "starts_tried": 15}, {"distance_Å": 0.45, "screening": 0.0461, "electrons": "44 σ, 52 π, 24 δ, 6 φ", "spin": 0, "S²": 1.0, "highest_filled_level_eV": -4.41, "dipole_D": 3.81, "spin_in_other_methods": {"LDA": 2, "PBE0": 2, "ωB97M-V": 2, "Hartree–Fock": 2}, "next_configuration_eV": 0.86, "starts_tried": 18}, {"distance_Å": 0.5, "screening": 0.0364, "electrons": "44 σ, 52 π, 24 δ, 6 φ", "spin": 0, "S²": 1.0, "highest_filled_level_eV": -2.0, "dipole_D": 6.78, "spin_in_other_methods": {"LDA": 2, "PBE0": 2, "ωB97M-V": 2, "Hartree–Fock": 2}, "next_configuration_eV": 0.14, "starts_tried": 18}, {"distance_Å": 0.6, "screening": 0.0238, "electrons": "45 σ, 52 π, 24 δ, 5 φ", "spin": 2, "S²": 2.0, "highest_filled_level_eV": -2.03, "dipole_D": 0.38, "next_configuration_eV": 0.66, "starts_tried": 12}, {"distance_Å": 0.7, "screening": 0.0158, "electrons": "46 σ, 52 π, 24 δ, 4 φ", "spin": 0, "S²": 0.0, "highest_filled_level_eV": -3.82, "dipole_D": -4.23, "starts_tried": 13}, {"distance_Å": 0.8, "screening": 0.0107, "electrons": "46 σ, 52 π, 24 δ, 4 φ", "spin": 0, "S²": 0.0, "highest_filled_level_eV": -3.68, "dipole_D": -4.69, "starts_tried": 9}, {"distance_Å": 0.9, "screening": 0.00746, "electrons": "46 σ, 52 π, 24 δ, 4 φ", "spin": 0, "S²": 0.0, "highest_filled_level_eV": -3.74, "dipole_D": -4.48, "next_configuration_eV": 0.96, "starts_tried": 8}, {"distance_Å": 1.0, "screening": 0.00536, "electrons": "46 σ, 52 π, 24 δ, 4 φ", "spin": 0, "S²": 0.0, "highest_filled_level_eV": -3.96, "dipole_D": -3.58, "starts_tried": 12}, {"distance_Å": 1.1, "screening": 0.0039, "electrons": "46 σ, 52 π, 24 δ, 4 φ", "spin": 0, "S²": 0.0, "highest_filled_level_eV": -4.11, "dipole_D": -2.32, "starts_tried": 16}, {"distance_Å": 1.2, "screening": 0.00288, "electrons": "46 σ, 52 π, 24 δ, 4 φ", "spin": 0, "S²": 0.0, "highest_filled_level_eV": -3.19, "dipole_D": -1.28, "spin_in_other_methods": {"Hartree–Fock": 4}, "next_configuration_eV": 0.48, "starts_tried": 19}, {"distance_Å": 1.3, "screening": 0.00215, "electrons": "47 σ, 52 π, 23 δ, 4 φ", "spin": 2, "S²": 2.01, "highest_filled_level_eV": -3.02, "dipole_D": -0.49, "spin_in_other_methods": {"Hartree–Fock": 4}, "next_configuration_eV": 0.19, "starts_tried": 23}, {"distance_Å": 1.4, "screening": 0.0016, "electrons": "48 σ, 52 π, 22 δ, 4 φ", "spin": 0, "S²": 1.01, "highest_filled_level_eV": -3.39, "dipole_D": 0.3, "spin_in_other_methods": {"LDA": 2, "PBE0": 2, "ωB97M-V": 2, "Hartree–Fock": 4, "MP2": 2, "CCSD(T)": 2}, "next_configuration_eV": 0.15, "starts_tried": 27}, {"distance_Å": 1.5, "screening": 0.00119, "electrons": "48 σ, 52 π, 22 δ, 4 φ", "spin": 0, "S²": 1.01, "highest_filled_level_eV": -3.0, "dipole_D": -0.17, "spin_in_other_methods": {"LDA": 2, "PBE0": 2, "ωB97M-V": 2, "Hartree–Fock": 4, "MP2": 2, "CCSD(T)": 2}, "next_configuration_eV": 0.36, "starts_tried": 19}, {"distance_Å": 1.6, "screening": 0.0009, "electrons": "48 σ, 52 π, 22 δ, 4 φ", "spin": 0, "S²": 1.01, "highest_filled_level_eV": -2.65, "dipole_D": -0.64, "spin_in_other_methods": {"LDA": 2, "PBE0": 2, "ωB97M-V": 2, "Hartree–Fock": 2, "MP2": 2, "CCSD(T)": 2}, "next_configuration_eV": 0.13, "starts_tried": 19}, {"distance_Å": 1.8, "screening": 0.000516, "electrons": "48 σ, 53 π, 21 δ, 4 φ", "spin": 2, "S²": 2.01, "highest_filled_level_eV": -2.69, "dipole_D": -1.79, "next_configuration_eV": 0.12, "starts_tried": 20}, {"distance_Å": 2.0, "screening": 0.000292, "electrons": "48 σ, 54 π, 20 δ, 4 φ", "spin": 2, "S²": 2.05, "highest_filled_level_eV": -2.6, "dipole_D": -2.4, "next_configuration_eV": 0.18, "starts_tried": 17}, {"distance_Å": 2.2, "screening": 0.00016, "electrons": "48 σ, 54 π, 20 δ, 4 φ", "spin": 2, "S²": 2.03, "highest_filled_level_eV": -2.54, "dipole_D": -3.15, "next_configuration_eV": 0.38, "starts_tried": 16}, {"distance_Å": 2.4, "screening": 8.26e-05, "electrons": "48 σ, 54 π, 20 δ, 4 φ", "spin": 2, "S²": 2.03, "highest_filled_level_eV": -2.56, "dipole_D": -4.15, "next_configuration_eV": 0.5, "starts_tried": 16}, {"distance_Å": 2.6, "screening": 3.6e-05, "electrons": "48 σ, 54 π, 20 δ, 4 φ", "spin": 2, "S²": 2.06, "highest_filled_level_eV": -2.53, "dipole_D": -4.87, "next_configuration_eV": 0.55, "starts_tried": 16}, {"distance_Å": 2.8, "screening": 7.5e-06, "electrons": "48 σ, 54 π, 20 δ, 4 φ", "spin": 2, "S²": 2.08, "highest_filled_level_eV": -2.44, "dipole_D": -5.26, "next_configuration_eV": 0.56, "starts_tried": 16}, {"distance_Å": 3.0, "screening": -9.88e-06, "electrons": "48 σ, 54 π, 20 δ, 4 φ", "spin": 2, "S²": 2.1, "highest_filled_level_eV": -2.31, "dipole_D": -5.52, "next_configuration_eV": 0.53, "starts_tried": 16}, {"distance_Å": 3.25, "screening": -2.13e-05, "electrons": "48 σ, 54 π, 20 δ, 4 φ", "spin": 2, "S²": 2.12, "highest_filled_level_eV": -2.16, "dipole_D": -5.87, "next_configuration_eV": 0.43, "starts_tried": 16}]}, "convergence_with_the_basis": [{"distance_Å": 0.6, "r²SCAN_eV": {"double_zeta": 2255.6, "triple_zeta": 2227.1, "quadruple_zeta": 2214.4}, "triple_over_quadruple_in_%": 0.6}, {"distance_Å": 1.0, "r²SCAN_eV": {"double_zeta": 309.2, "triple_zeta": 301.6, "quadruple_zeta": 299.3}, "triple_over_quadruple_in_%": 0.8}, {"distance_Å": 1.6, "r²SCAN_eV": {"double_zeta": 31.98, "triple_zeta": 31.62, "quadruple_zeta": 31.42}, "triple_over_quadruple_in_%": 0.6}, {"distance_Å": 2.2, "r²SCAN_eV": {"double_zeta": 4.148, "triple_zeta": 4.097, "quadruple_zeta": 4.074}, "triple_over_quadruple_in_%": 0.6}], "against_VASP": {"about": "How close VASP's PAW files can come. These are other runs than those above: r²SCAN without spin and with Fermi smearing of 0.3 eV, for the pair and its atoms, so that both codes treat spin and occupations alike. The values are free energies. VASP had its PBE-made files, a cubic box of 11 Å and the stated cutoff. Its error is against PySCF with all electrons, and includes those of its frozen cores, its overlapping spheres, its cutoff and its box, and that of PySCF's basis. The box's reached 3.5% in tests with Cs, at 3 eV. VASP's error is given as a percentage only where the all-electron repulsion is over 3 eV. A null is a run that didn't converge or finish, as VASP's may not where its spheres overlap far.", "values": [{"distance_Å": 1.1, "all_electrons_eV": 199.9, "VASP_eV": {"Cs_sv and Lu_3 at 400 eV": 156.9, "Cs_sv and Lu at 400 eV": 259.9, "Cs_sv_GW and Lu at 900 eV": 208.7}, "error_in_%": {"Cs_sv and Lu_3 at 400 eV": -21.5, "Cs_sv and Lu at 400 eV": 30.0, "Cs_sv_GW and Lu at 900 eV": 4.4}}, {"distance_Å": 1.2, "all_electrons_eV": 135.0, "VASP_eV": {"Cs_sv and Lu_3 at 400 eV": 116.8, "Cs_sv and Lu at 400 eV": 174.6, "Cs_sv_GW and Lu at 900 eV": 139.6}, "error_in_%": {"Cs_sv and Lu_3 at 400 eV": -13.5, "Cs_sv and Lu at 400 eV": 29.3, "Cs_sv_GW and Lu at 900 eV": 3.4}}, {"distance_Å": 1.3, "all_electrons_eV": 93.12, "VASP_eV": {"Cs_sv and Lu_3 at 400 eV": 86.58, "Cs_sv and Lu at 400 eV": 116.5, "Cs_sv_GW and Lu at 900 eV": 95.34}, "error_in_%": {"Cs_sv and Lu_3 at 400 eV": -7.0, "Cs_sv and Lu at 400 eV": 25.1, "Cs_sv_GW and Lu at 900 eV": 2.4}}, {"distance_Å": 1.4, "all_electrons_eV": 64.59, "VASP_eV": {"Cs_sv and Lu_3 at 400 eV": 63.69, "Cs_sv and Lu at 400 eV": 77.92, "Cs_sv_GW and Lu at 900 eV": 66.47}, "error_in_%": {"Cs_sv and Lu_3 at 400 eV": -1.4, "Cs_sv and Lu at 400 eV": 20.6, "Cs_sv_GW and Lu at 900 eV": 2.9}}, {"distance_Å": 1.5, "all_electrons_eV": 45.08, "VASP_eV": {"Cs_sv and Lu_3 at 400 eV": 46.67, "Cs_sv and Lu at 400 eV": 52.61, "Cs_sv_GW and Lu at 900 eV": 47.05}, "error_in_%": {"Cs_sv and Lu_3 at 400 eV": 3.5, "Cs_sv and Lu at 400 eV": 16.7, "Cs_sv_GW and Lu at 900 eV": 4.4}}, {"distance_Å": 1.6, "all_electrons_eV": 31.8, "VASP_eV": {"Cs_sv and Lu_3 at 400 eV": 34.0, "Cs_sv and Lu at 400 eV": 36.03, "Cs_sv_GW and Lu at 900 eV": 33.57}, "error_in_%": {"Cs_sv and Lu_3 at 400 eV": 6.9, "Cs_sv and Lu at 400 eV": 13.3, "Cs_sv_GW and Lu at 900 eV": 5.6}}, {"distance_Å": 1.8, "all_electrons_eV": 16.19, "VASP_eV": {"Cs_sv and Lu_3 at 400 eV": 17.7, "Cs_sv and Lu at 400 eV": 17.68, "Cs_sv_GW and Lu at 900 eV": 17.16}, "error_in_%": {"Cs_sv and Lu_3 at 400 eV": 9.4, "Cs_sv and Lu at 400 eV": 9.2, "Cs_sv_GW and Lu at 900 eV": 6.0}}, {"distance_Å": 2.0, "all_electrons_eV": 8.411, "VASP_eV": {"Cs_sv and Lu_3 at 400 eV": 9.096, "Cs_sv and Lu at 400 eV": 9.103, "Cs_sv_GW and Lu at 900 eV": 8.849}, "error_in_%": {"Cs_sv and Lu_3 at 400 eV": 8.1, "Cs_sv and Lu at 400 eV": 8.2, "Cs_sv_GW and Lu at 900 eV": 5.2}}, {"distance_Å": 2.2, "all_electrons_eV": 4.428, "VASP_eV": {"Cs_sv and Lu_3 at 400 eV": 4.717, "Cs_sv and Lu at 400 eV": 4.808, "Cs_sv_GW and Lu at 900 eV": 4.666}, "error_in_%": {"Cs_sv and Lu_3 at 400 eV": 6.5, "Cs_sv and Lu at 400 eV": 8.6, "Cs_sv_GW and Lu at 900 eV": 5.4}}, {"distance_Å": 2.4, "all_electrons_eV": 2.347, "VASP_eV": {"Cs_sv and Lu_3 at 400 eV": 2.499, "Cs_sv and Lu at 400 eV": 2.582, "Cs_sv_GW and Lu at 900 eV": 2.499}}]}, "notes_on_the_results": {"doubts": ["At 2.2 Å a coupled-cluster amplitude is over 0.25, so one determinant describes the pair poorly, and MP2 and CCSD(T) are less sure there."]}, "run_times": ["a free atom's levels in PySCF, in r²SCAN and then Hartree–Fock, to choose its frozen core, 2 runs (1 atoms): 6 to 18 s each on 16 vCPUs (AMD EPYC).", "all-electron runs of a free atom in PySCF: a search of its configurations in r²SCAN, and then LDA, PBE0, ωB97M-V, Hartree–Fock, MP2 and CCSD(T), 2 runs (1 atoms): 43 to 147 s each on 16 vCPUs (AMD EPYC).", "all-electron runs of the pair at each distance in PySCF: a search of its configurations in r²SCAN, and then LDA, PBE0, ωB97M-V, Hartree–Fock, MP2 and CCSD(T) (2 atoms): 17,884 s on 32 vCPUs (AMD EPYC).", "a search of the pair's configurations, in all-electron Hartree–Fock in PySCF (2 atoms): 10,567 s on 32 vCPUs (AMD EPYC).", "all-electron runs of a free atom in PySCF, from each high-spin filling of its s and d orbitals: r²SCAN, LDA, PBE0, ωB97M-V, Hartree–Fock, MP2 and CCSD(T) (1 atoms): 289 s on 16 vCPUs (Intel Xeon).", "all-electron r²SCAN single points without spin in PySCF, of the pair and its atoms (2 atoms): 516 s on 16 vCPUs (AMD EPYC)."]}